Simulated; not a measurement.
{"formula": "YN", "space_group": "Fm-3m", "property": "refractive index and optical absorption", "method": {"name": "r²SCAN by independent particles, moved to HSE06's gap, without excitons, local fields, phonons or spin–orbit coupling", "program": "dft", "known_error": "In our tests on 54 crystals with direct gaps over 1.2 eV, it missed the refractive index measured below the gap by 3% on average, while Abbe numbers were about a quarter too high, and absorption near the edge was often only half the measured."}, "notes": ["The onsets share the error of HSE06's gap. In our tests on 150 semiconductors to which it gave 1 to 4 eV, HSE06 missed the measured gap by 0.3 eV on average, and was up to about 1 eV too narrow in ionic ones."], "caution": "Some of these results are doubtful; see the notes after them.", "structure": {"cell": {"a": 4.896}, "sites": [["Y", "4a", 0, 0, 0], ["N", "4b", 0.5, 0.5, 0.5]], "relaxed_in": "r²SCAN", "starting_structure": "a measured one from the Crystallography Open Database"}, "values": {"refractive_index_at_long_wavelengths": 2.87, "electronic_permittivity": 8.24, "refractive_index_at_589_nm": 3.07, "abbe_number": null, "onset_of_direct_absorption_at_1_per_μm_eV": 1.56, "onset_above_band_gap_eV": 0.46, "onset_of_direct_absorption_at_10_per_μm_eV": 1.69, "direct_absorption_at_589_nm_per_μm": 18, "efficiency_of_an_ideal_solar_cell_0.5_μm_thick_by_direct_absorption_percent": 19.5}, "ground_state": {"method": "r²SCAN", "program": "dft", "energy_above_hull_meV_per_atom": 0, "magnetic_order": "none"}, "notes_on_the_results": {"notes": ["Every transition is moved up by 0.58 eV, which makes the least direct gap 1.56 eV, as in HSE06. The band gap in HSE06 is 1.10 eV, and without phonons nothing is absorbed between the two.", "The transition across r²SCAN's least direct gap, at X, is allowed: its Kane energy 2|p|²/m is 3.4 eV, as a mean over polarisations. That is summed over the 2 transitions within about 0.03 eV of the lowest.", "Up to 9 eV, the mean ε₂, smoothed, has peaks of 5.2 at 2.1 eV and 8.4 at 8.4 eV.", "Light of 589 nm lies above the direct gap, so the index there is the real part of a complex one, which we haven't tested and which can change fast with the wavelength. The index doesn't rise from 656 nm to 486, where it is 3.26 and 2.82, so it has no Abbe number.", "Sunlight (AM1.5G) offers 44.3 mA/cm² above the band gap of 1.10 eV, of which a film 500 nm thick on a mirror, with no reflection at its front, absorbs 26.8. With only the radiative loss of a perfect absorber with that gap, a film's efficiency would be 19.5%. That counts only direct absorption. With so indirect a gap a real film also absorbs with a phonon's help, as silicon does, and could be far more efficient.", "The remaining notes are on the crystal's structure and ground state.", "At its size, the gap in r²SCAN is typically 20 to 40% too narrow, by our tests, and can be under half the real one."]}, "run_times": {"this_property": ["HSE06 single point (2 atoms, 8×8×8 k-mesh): 3 s on 16 vCPUs (AMD EPYC).", "r²SCAN single point with independent-particle optics, 2 runs (2 atoms, 10×10×10 k-mesh): 3 s (1 k-point for the optics, 9 empty bands) and 4 s (13 empty bands) on 4 vCPUs (AMD EPYC).", "Together these used 76 vCPU-seconds."]}}